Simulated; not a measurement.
{"formula": "FeAsTe", "space_group": "P2_1/c", "property": "band gap's change with temperature", "method": {"name": "the non-adiabatic theory of Allen, Heine and Cardona, with r²SCAN's electrons and harmonic phonons from displaced atoms in a supercell, and a learned potential's thermal expansion", "program": "VASP 6.6.1, with our DFT code for the Born charges, the electronic permittivity and the expansion's effect on the gap; UPET 0.3.1 for the learned potentials; phonopy 4.13.0 to test the phonons; and our own scripts for the force constants, the longest polar waves, Fröhlich's estimate and the expansion", "known_error": "In our tests on tetrahedral group IV, III–V and II–VI semiconductors, 12 slopes near 300 K were typically 12% off measurement, mostly too gentle, and 15 zero-point shifts 40% off (most against the values in Miglio et al., arXiv:2011.12765), mostly too large in size, but other crystals may err far more: in LiH the method missed nearly all of the gap's measured fall from 0 to 300 K."}, "notes": ["Each shift, and each change of the cell, is from the static crystal, whose atoms are at rest. A band edge's shift is positive upward in energy. The edges' wave vectors are the ground state's, and a real or warm crystal may order its valleys otherwise. Excitons, spin–orbit coupling and the phonons' anharmonicity are left out.", "The thermal expansion is by the quasi-harmonic approximation to first order, in the learned potential PET-OMAD, on a structure that the potential relaxed and DFT didn't. Its strains are put on the cell that is given, and DFT gives their effect on the gap.", "Such potentials' expansions are typically 10 to 20% off measurement, and sometimes far more, and they often err on which axis expands more.", "The phonons were calculated in one supercell, of 96 atoms and with one wave vector for its electrons, and interpolated to a mesh of 12×12×12, with a correction for longer polar waves.", "With Te, spin–orbit coupling can change an edge and its shift.", "Fröhlich's binding, αħω, is what the field of the polar phonons alone would give a carrier at its band edge, and is only for comparison. Its mass is the square of the mean of √m over directions and over the edge's bands, a polar phonon's energy from the edge.", "A band edge's k is in the reciprocal vectors of the cell that is given.", "The gap at 300 K is the ground state's gap without spin–orbit coupling plus the shift, so it has that gap's error."], "caution": "Some of these results are doubtful; see the notes after them.", "values": {"slope_at_300_K_meV_per_K": -0.34, "zero_point_shift_meV": -70, "shift_at_300_K_meV": -134, "change_from_0_to_300_K_meV": -64, "band_gap_at_300_K_in_r²SCAN_eV": 0.79, "by_vibrations_at_a_fixed_lattice": {"slope_at_300_K_meV_per_K": -0.3, "zero_point_shift_meV": -63, "shift_at_300_K_meV": -119}, "by_thermal_expansion": {"slope_at_300_K_meV_per_K": -0.04, "zero_point_shift_meV": -7, "shift_at_300_K_meV": -15}, "valence_edge_at_a_fixed_lattice": {"at": "the zone-boundary point k = (0.5, 0, 0)", "slope_at_300_K_meV_per_K": 0.16, "zero_point_shift_meV": 30, "shift_at_300_K_meV": 59}, "conduction_edge_at_a_fixed_lattice": {"at": "the zone-boundary point k = (0.5, 0, 0)", "slope_at_300_K_meV_per_K": -0.14, "zero_point_shift_meV": -33, "shift_at_300_K_meV": -60}, "frohlich_coupling": {"hole": 0.3, "electron": 0.41}, "frohlich_binding_meV": {"hole": 12, "electron": 16}, "frohlich_mass_m_e": {"hole": 1.2, "electron": 2.3}, "mean_electronic_permittivity": 21.3, "mean_static_permittivity": 30.7, "mean_polar_phonon_meV": 39, "mean_phonon_meV": 25, "rms_displacement_along_one_axis_pm": {"Fe": {"0 K": 3.6, "300 K": 5.6}, "As": {"0 K": 3.6, "300 K": 6.2}, "Te": {"0 K": 3.1, "300 K": 6.0}}, "volume_change_in_a_learned_potential_percent": {"0 K": 0.53, "300 K": 1.22}, "axes_change_at_300_K_in_a_learned_potential_percent": {"a": 0.33, "b": 0.6, "c": 0.26}}, "structure": {"cell": {"a": 6.202, "b": 6.102, "c": 6.227, "beta": 114.13}, "sites": [["Fe", "4e", 0.2146, 0.0094, 0.2077], ["As", "4e", 0.143, 0.1478, 0.8376], ["Te", "4e", 0.3464, 0.6285, 0.1342]], "relaxed_in": "r²SCAN", "starting_structure": "a calculated one from the Materials Project"}, "ground_state": {"method": "r²SCAN", "program": "our DFT code", "energy_above_hull_meV_per_atom": 0, "band_gap_eV": 0.93, "band_gap_with_spin_orbit_eV": 0.92, "magnetic_order": "none"}, "repeats": [{"of": "the gap with temperature", "report": ["The gap with temperature isn't repeated, since only one program here has this theory in r²SCAN."]}], "notes_on_the_results": {"notes": ["A second learned potential, PET-MAD, gives its own expansion, likewise of a structure that it relaxed, which moves the gap by −3 meV at 0 K and −7 meV at 300 K, with a slope of −0.021 meV/K.", "Halving that mesh moves the shifts at 0 and 300 K by 2 and 1 meV, and the slope by 0.00 meV/K.", "Another valley lies close to the conduction edge, and may shift differently.", "In VASP's runs for the vibrations, the gap between the wave vectors of the ground state's edges is 0.92 eV before any shift.", "The remaining notes are on the crystal's structure and ground state.", "Without spin–orbit coupling, a narrow gap in r²SCAN of a compound of Sb, Te, Hg or Tl can be too wide as well as too narrow."]}, "run_times": {"this_property": ["Our DFT code, r²SCAN single point, 8 runs (12 atoms): from 18 s (5×5×5 k-mesh) to 41 s (180 k-points) on 4 vCPUs, summing to 4.1 min.", "Our DFT code, r²SCAN DFPT permittivity and Born charges with their ground state (12 atoms, 5×5×5 k-mesh, further k-points of its own for the field's response): 38 s on 16 vCPUs (AMD EPYC).", "The learned potential PET-OMAD, relaxation, and quasi-harmonic phonons in supercells (12-atom unit cell): 2.0 min on 4 vCPUs (AMD EPYC).", "Our DFT code, r²SCAN single point with band energies, 7 runs (12 atoms, 5×5×5 k-mesh, bands at 54 k-points): 9 to 21 s each on 16 vCPUs, summing to 79 s.", "Our DFT code, r²SCAN single point with band energies, 5 runs (12 atoms, 5×5×5 k-mesh): from 22 s (bands at 15 k-points) to 32 s (bands at 42 k-points) on 4 vCPUs (Intel Xeon), summing to 2.2 min.", "The learned potential PET-MAD, relaxation, and quasi-harmonic phonons in supercells (12-atom unit cell): 2.4 min on 4 vCPUs (Intel Xeon)."]}}